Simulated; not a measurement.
{"formula": "Sc6Sn2BiTe3", "space_group": "C2/m", "property": "Mössbauer parameters", "of": {"nucleus": "119Sn"}, "method": {"name": "r²SCAN+rVV10", "program": "dft", "known_error": "In our tests its isomer shifts missed 27 measured ones by 0.12 mm/s on average, and its splittings were typically a quarter off, and too large for tin(II)."}, "notes": ["The parameters are for atoms at rest. Velocities are for the γ ray of 23.87 keV. The splitting has the sign of eQVzz, for the excited level's tabulated quadrupole moment Q of −132 mb (Stone, IAEA, INDC(NDS)-0833, 2021).", "The isomer shift is against CaSnO₃ or SnO₂, from the density at the nucleus by a straight line that is fitted to the measured shifts of 27 sites. How well it ranks similar crystals hasn't been tested.", "Spin–orbit coupling is left out, which can move the gradients at and beside Sn, Bi and Te. In our tests it moved some heavy elements' by next to nothing, and Bi's in Bi₂Se₃ by over half."], "values": {"sites": {"Sn": {"isomer_shift_mm_per_s": 1.9, "quadrupole_splitting_mm_per_s": 0.05, "Vzz_1e21_V_per_m2": -0.58, "asymmetry": 0.26, "Vzz_axis": "at 20° to its shortest bond (to Sc)"}}}, "structure": {"cell": {"a": 18.202, "b": 4.161, "c": 8.354, "beta": 103.47}, "sites": [["Sc", "4i", 0.1673, 0, 0.0957], ["Sc", "4i", 0.1698, 0, 0.5767], ["Sc", "4i", 0.4945, 0, 0.7491], ["Sn", "4i", 0.3328, 0, 0.6655], ["Bi", "2a", 0, 0, 0], ["Te", "2c", 0, 0, 0.5], ["Te", "4i", 0.3352, 0, 0.1659]], "relaxed_in": "r²SCAN+rVV10", "starting_structure": "a calculated one from the Alexandria database"}, "ground_state": {"method": "r²SCAN+rVV10", "program": "dft", "energy_above_hull_meV_per_atom": 27, "magnetic_order": "none"}, "notes_on_the_results": {"notes": ["By Löwdin's projections, Sn's valence shell holds 1.47 s and 3.50 p electrons, of which the p orbital along the axis of Vzz holds 1.18 electrons, and the two across it 1.16 each on average. These counts move charge from anions to cations, so they compare only between sites with like neighbours, and to about 0.03 electron. In our tests an imbalance of under 0.2 electron followed the gradient poorly. In a few test crystals an s electron was worth about +3.6 mm/s of shift, and a p electron −0.4."]}, "run_times": {"this_property": ["r²SCAN+rVV10 single point with electric field gradients, 2 runs (12 atoms): 22 s (288 k-points) and 34 s (600 k-points) on 16 vCPUs (AMD EPYC).", "r²SCAN+rVV10 single point (12 atoms, 288 k-points): 28 s on 16 vCPUs (AMD EPYC).", "Together these used 22 vCPU-minutes."]}}